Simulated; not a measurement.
{"material": "V₂Ga₅ on SiGe(110)", "family": "metallic compounds on silicon and germanium", "design": {"semiconductor": "SiGe", "face": "(110)", "contact": "V2Ga5"}, "name": "V₂Ga₅ on SiGe(110)", "semiconductor": "SiGe", "semiconductor_face": "(110)", "contact": "V2Ga5", "contact_structure": "relaxed from COD 9008112", "contact_space_group": "P4/mbm", "spin": "none, so any magnetic order is left out", "terminating_element": null, "segregated_element": null, "method": "Periodic cells of alternating semiconductor and contact, each with two interfaces and its own orientation of the contact, which takes the strain. The learned potential PET-MAD chose each cell's endings and arrangement. Our DFT code then relaxed all but the semiconductor's middle in r²SCAN (PAW, 480 eV). A barrier joins r²SCAN's Fermi level to the bulk's HSE06 band edges through the electrostatic potential in that middle, with spin–orbit coupling in the valence edge. It and the interface energy are means of the cell's two interfaces. The interface energy is against the bulk semiconductor and the strained contact, whose strain energy is the learned potential's, at the chemical potentials given, which are in the middle of any range that is left free, and against the pure element for any added atoms. That with no reservoir has each cell at the potentials that favour it least, of those that the two crystals allow. A relaxation has settled once its forces are under 0.12 eV/Å and the next step promises under 0.03 eV, or once they are under 0.35 eV/Å and two steps have gained under 0.03 eV.", "check_against_measurements": {"summary": "This method failed its comparison with measurements on such contacts. Against published barriers of 12 compound contacts on Si and Ge, half of them sputtered nitrides and most with one reading, it was 0.30 eV off (root mean square). The difference between two contacts was 0.36 eV off, which is worse than the 0.26 eV of predicting none, and had the right sign in only 7 of 18 pairs that differ by 0.2 eV or more. Three of the nitrides, including the worst miss, had an amorphous layer at the interface, which the calculation lacks, but it fails without them too. SiGe and interface energies are unchecked. So these values are this method's, and aren't known to be a real contact's.", "properties": {}}, "notes": ["with one cell, the barrier is that of the arrangement found, and another search could give a different one", "every interface is clean and at 0 K; the search lets the outer 3 to 4 Å of each crystal mix, which for a reactive metal can take up most or all of the contact, as that may be only 11 Å thick", "the search is short and can miss the lowest arrangement, and the barriers have no image lowering or band bending", "the k-mesh is shifted to leave out the zone's centre, so states at a band's very edge aren't sampled; a negative barrier means that the Fermi level lies in the band, and its size is rough", "VASP supplied the band edges' small steps from the k-mesh to the true extrema, and the spin–orbit shift", "SiGe is an ordered crystal, which stands for the alloy with equal parts"], "electron_barrier_eV": 0.79, "hole_barrier_eV": 0.24, "hse06_band_gap_eV": 1.03, "interface_energy_J_per_m2": 0.88, "interface_energy_with_no_reservoir_J_per_m2": 1.01, "values_are": "means over the cells", "cells_without_a_result": 0, "barrier_standard_error_eV": 0.14, "barrier_standard_error_is": "from the 0.14 eV by which such a contact's cells usually scatter", "chemical_potentials_against_the_elements_eV": {"Si": 0.01, "Ge": 0.01, "V": -0.48, "Ga": -0.18}, "cells": [{"contact_face": "(110)", "contact_strains_percent": [4.4, -6.6], "area_angstrom2": 65.2, "formula": "Ga55Ge39Si36V20", "electron_barrier_eV": 0.79, "hole_barrier_eV": 0.24, "interface_energy_J_per_m2": 0.88, "k_mesh": [6, 2, 1], "largest_force_eV_per_angstrom": 0.104, "relaxation_settled": true, "thickest_mixed_layer_angstrom": 0.1, "contact_atoms": 75, "contact_atoms_over_3.6_angstrom_from_the_semiconductors": 57, "structure_from_the_learned_potential": {"lattice_angstrom": [[0.0, 5.545, 0.0], [-11.762, 0.0, 0.0], [3.017, -2.802, 42.791]], "species": ["Ga", "Ga", "Ga", "Ga", "V", "V", "Ga", "V", "V", "Ga", "Ga", "Ga", "Ga", "Ga", "Ga", "Ge", "Ge", "Ga", "Ge", "Ge", "Ge", "Si", "Si", "Ge", "Si", "Si", "Si", "Ge", "Si", "Ge", "Ge", "Si", "Si", "Si", "Ge", "Ge", "Ge", "Si", "Si", "Si", "Ge", "Ge", "Ge", "Si", "Si", "Si", "Ge", "Ge", "Ge", "Si", "Si", "Si", "Ge", "Ge", "Ge", "Si", "Si", "Si", "Ge", "Ge", "Ge", "Si", "Si", "Si", "Ge", "Ge", "Ge", "Si", "Si", "Si", "Ge", "Ge", "Ge", "Ge", "Ge", "Si", "Si", "Ge", "Si", "Si", "Si", "Ge", "Ge", "Ge", "Si", "Ge", "Ge", "Si", "Si", "Si", "Ge", "Ga", "Ga", "Ga", "Ga", "Ga", "Ga", "Ga", "Ga", "Ga", "V", "V", "V", "V", "Ga", "Ga", "Ga", "Ga", "Ga", "Ga", "Ga", "Ga", "Ga", "Ga", "V", "V", "V", "V", "Ga", "Ga", "Ga", "Ga", "Ga", "Ga", "Ga", "Ga", "V", "V", "Ga", "Ga", "Ga", "Ga", "V", "V", "Ga", "Ga", "Ga", "Ga", "Ga", "Ga", "Ga", "Ga", "V", "V", "V", "V", "Ga", "Ga", "Ga", "Ga"], "cartesian_positions_angstrom": [[-2.247, 4.81, -15.474], [-6.055, 4.809, -15.387], [-6.037, 2.108, -15.352], [-2.278, 2.154, -15.351], [-0.487, 0.701, -14.178], [-0.412, 3.474, -14.121], [-10.012, 4.906, -14.057], [-7.854, 0.748, -13.997], [-7.843, 3.307, -13.985], [-10.108, 2.033, -13.936], [-4.128, 0.876, -13.744], [-2.126, 4.924, -12.814], [-6.113, 4.817, -12.762], [-5.925, 2.112, -12.351], [-1.507, 2.194, -12.201], [-11.395, 4.495, -11.908], [-8.601, 4.711, -11.856], [-8.629, 2.1, -11.818], [-4.049, 4.024, -11.658], [-5.936, 1.379, -9.895], [-1.981, 1.413, -9.893], [-11.738, 0.084, -9.826], [-3.957, 5.552, -9.791], [-9.74, 1.436, -9.711], [-7.875, 5.496, -9.68], [-5.857, 2.737, -7.89], [-1.956, 2.791, -7.909], [0.005, 4.188, -7.878], [-9.806, 2.809, -7.794], [-3.92, 4.167, -7.837], [-7.81, 4.099, -7.774], [-0.016, 0.001, -5.89], [-7.828, 0.008, -5.871], [-3.91, -0.0, -5.877], [-1.959, 1.41, -5.914], [-9.81, 1.376, -5.872], [-5.862, 1.387, -5.893], [-9.802, 2.772, -3.921], [-5.881, 2.772, -3.921], [-1.96, 2.772, -3.921], [0.0, 4.158, -3.921], [-7.841, 4.158, -3.921], [-3.921, 4.158, -3.921], [-7.841, 0.0, -1.96], [-3.921, 0.0, -1.96], [0.0, 0.0, -1.96], [-9.802, 1.386, -1.96], [-5.881, 1.386, -1.96], [-1.96, 1.386, -1.96], [-5.881, 2.772, 0.0], [-1.96, 2.772, 0.0], [-9.802, 2.772, 0.0], [-7.841, 4.158, 0.0], [-3.921, 4.158, 0.0], [0.0, 4.158, 0.0], [-3.921, 0.0, 1.96], [0.0, 0.0, 1.96], [-7.841, 0.0, 1.96], [-5.881, 1.386, 1.96], [-1.96, 1.386, 1.96], [-9.802, 1.386, 1.96], [-1.96, 2.772, 3.921], [-9.802, 2.772, 3.921], [-5.881, 2.772, 3.921], [-3.921, 4.158, 3.921], [0.0, 4.158, 3.921], [-7.841, 4.158, 3.921], [-0.011, -0.014, 5.911], [-7.854, 0.005, 5.87], [-3.907, -0.002, 5.879], [-1.954, 1.395, 5.909], [-9.82, 1.384, 5.879], [-5.875, 1.376, 5.873], [-7.855, 4.139, 7.807], [-3.897, 4.166, 7.844], [-5.873, 2.795, 7.805], [-9.836, 2.759, 7.845], [-0.022, 4.163, 7.909], [-1.952, 2.748, 7.914], [-7.838, 5.577, 9.714], [-3.915, 0.06, 9.767], [-5.886, 1.403, 9.744], [-9.841, 1.31, 9.764], [-1.943, 1.396, 9.937], [-0.03, 5.474, 9.951], [-3.933, 4.2, 11.659], [-7.86, 4.161, 11.603], [-5.884, 2.799, 11.683], [-9.752, 2.693, 11.679], [-2.054, 2.751, 11.972], [-11.73, 4.076, 11.984], [-8.888, 1.94, 13.771], [-5.513, 1.8, 13.798], [-8.534, 4.908, 13.808], [-4.212, 4.887, 13.962], [-2.969, 2.092, 14.218], [-11.199, 4.862, 14.36], [-11.179, 2.096, 14.868], [-1.399, 0.607, 15.681], [-1.411, 3.533, 15.748], [-4.766, 0.729, 15.965], [-9.226, 0.58, 15.959], [-4.731, 3.411, 16.029], [-9.218, 3.501, 15.963], [-6.906, 4.804, 15.821], [-7.037, 2.098, 15.815], [-3.11, 4.846, 17.458], [-3.056, 2.048, 17.454], [-11.008, 4.815, 17.32], [-10.932, 2.052, 17.46], [-5.638, 4.82, 18.185], [-5.656, 2.053, 18.16], [-8.369, 4.815, 18.144], [-8.394, 2.042, 18.159], [-1.131, 3.463, 18.421], [-1.13, 0.645, 18.405], [-7.017, 3.429, 20.015], [-7.011, 0.666, 20.004], [-2.496, 4.827, 20.156], [-2.488, 2.052, 20.151], [-11.528, 4.821, 20.147], [-11.531, 2.047, 20.144], [-4.949, 4.819, 20.856], [-4.945, 2.048, 20.85], [-9.077, 4.821, 20.841], [-9.078, 2.048, 20.854], [-3.28, 3.436, 22.364], [-3.281, 0.661, 22.353], [-1.131, 4.818, 22.383], [-1.134, 2.048, 22.378], [-7.014, 4.822, 22.349], [-7.009, 2.049, 22.352], [-10.746, 3.435, 22.365], [-10.745, 0.66, 22.349], [-9.078, 4.82, 23.847], [-9.077, 2.044, 23.84], [-4.944, 4.822, 23.855], [-4.942, 2.047, 23.844], [-11.521, 4.81, 24.602], [-11.532, 2.057, 24.595], [-2.513, 4.803, 24.6], [-2.507, 2.054, 24.611], [-6.998, 3.437, 24.687], [-7.002, 0.654, 24.692], [-1.142, 3.459, 26.375], [-1.143, 0.637, 26.278], [-8.401, 4.819, 26.496], [-8.4, 2.049, 26.48], [-5.64, 4.802, 26.562], [-5.541, 2.033, 26.517]]}, "structure_relaxed_in_r2scan": {"lattice_angstrom": [[0.0, 5.545, 0.0], [-11.762, 0.0, 0.0], [3.026, -2.737, 42.796]], "species": ["Ga", "Ga", "Ga", "Ga", "V", "V", "Ga", "V", "V", "Ga", "Ga", "Ga", "Ga", "Ga", "Ga", "Ge", "Ge", "Ga", "Ge", "Ge", "Ge", "Si", "Si", "Ge", "Si", "Si", "Si", "Ge", "Si", "Ge", "Ge", "Si", "Si", "Si", "Ge", "Ge", "Ge", "Si", "Si", "Si", "Ge", "Ge", "Ge", "Si", "Si", "Si", "Ge", "Ge", "Ge", "Si", "Si", "Si", "Ge", "Ge", "Ge", "Si", "Si", "Si", "Ge", "Ge", "Ge", "Si", "Si", "Si", "Ge", "Ge", "Ge", "Si", "Si", "Si", "Ge", "Ge", "Ge", "Ge", "Ge", "Si", "Si", "Ge", "Si", "Si", "Si", "Ge", "Ge", "Ge", "Si", "Ge", "Ge", "Si", "Si", "Si", "Ge", "Ga", "Ga", "Ga", "Ga", "Ga", "Ga", "Ga", "Ga", "Ga", "V", "V", "V", "V", "Ga", "Ga", "Ga", "Ga", "Ga", "Ga", "Ga", "Ga", "Ga", "Ga", "V", "V", "V", "V", "Ga", "Ga", "Ga", "Ga", "Ga", "Ga", "Ga", "Ga", "V", "V", "Ga", "Ga", "Ga", "Ga", "V", "V", "Ga", "Ga", "Ga", "Ga", "Ga", "Ga", "Ga", "Ga", "V", "V", "V", "V", "Ga", "Ga", "Ga", "Ga"], "cartesian_positions_angstrom": [[-2.237, 4.75, -15.502], [-6.024, 4.773, -15.373], [-6.048, 2.045, -15.355], [-2.254, 2.062, -15.398], [-0.501, 0.621, -14.129], [-0.45, 3.391, -14.116], [-10.038, 4.829, -14.074], [-7.835, 0.634, -14.012], [-7.832, 3.327, -14.006], [-10.111, 1.98, -13.897], [-4.091, 0.874, -13.659], [-2.23, 4.695, -12.842], [-6.117, 4.818, -12.692], [-5.917, 2.107, -12.363], [-1.366, 2.056, -12.168], [-11.458, 4.649, -11.948], [-8.66, 4.716, -11.846], [-8.575, 2.126, -11.803], [-4.141, 4.004, -11.551], [-5.965, 1.401, -9.884], [-1.977, 1.436, -9.863], [-11.748, 0.078, -9.78], [-3.97, 5.602, -9.758], [-9.734, 1.438, -9.726], [-7.877, 5.475, -9.674], [-5.876, 2.757, -7.879], [-1.962, 2.813, -7.891], [0.014, 4.183, -7.854], [-9.802, 2.798, -7.786], [-3.934, 4.187, -7.834], [-7.826, 4.106, -7.756], [-0.017, 0.007, -5.882], [-7.832, 0.016, -5.862], [-3.917, 0.003, -5.869], [-1.964, 1.412, -5.912], [-9.814, 1.374, -5.866], [-5.868, 1.391, -5.895], [-9.802, 2.772, -3.921], [-5.881, 2.772, -3.921], [-1.96, 2.772, -3.921], [0.0, 4.158, -3.921], [-7.841, 4.158, -3.921], [-3.921, 4.158, -3.921], [-7.841, 0.0, -1.96], [-3.921, 0.0, -1.96], [0.0, 0.0, -1.96], [-9.802, 1.386, -1.96], [-5.881, 1.386, -1.96], [-1.96, 1.386, -1.96], [-5.881, 2.772, 0.0], [-1.96, 2.772, 0.0], [-9.802, 2.772, 0.0], [-7.841, 4.158, 0.0], [-3.921, 4.158, 0.0], [0.0, 4.158, 0.0], [-3.921, 0.0, 1.96], [0.0, 0.0, 1.96], [-7.841, 0.0, 1.96], [-5.881, 1.386, 1.96], [-1.96, 1.386, 1.96], [-9.802, 1.386, 1.96], [-1.96, 2.772, 3.921], [-9.802, 2.772, 3.921], [-5.881, 2.772, 3.921], [-3.921, 4.158, 3.921], [0.0, 4.158, 3.921], [-7.841, 4.158, 3.921], [-0.013, -0.01, 5.906], [-7.856, 0.006, 5.868], [-3.909, 0.001, 5.869], [-1.958, 1.397, 5.905], [-9.823, 1.385, 5.871], [-5.879, 1.377, 5.871], [-7.862, 4.138, 7.801], [-3.904, 4.167, 7.825], [-5.88, 2.802, 7.796], [-9.838, 2.759, 7.831], [-0.022, 4.166, 7.902], [-1.952, 2.759, 7.901], [-7.842, 5.571, 9.707], [-3.925, 0.073, 9.73], [-5.902, 1.405, 9.722], [-9.843, 1.315, 9.744], [-1.947, 1.405, 9.92], [-0.031, 5.479, 9.941], [-3.949, 4.215, 11.609], [-7.852, 4.178, 11.61], [-5.887, 2.795, 11.649], [-9.758, 2.72, 11.634], [-2.058, 2.774, 11.936], [-11.734, 4.097, 11.983], [-9.046, 1.933, 13.757], [-5.432, 1.889, 13.79], [-8.573, 4.884, 13.805], [-4.33, 4.902, 13.882], [-2.917, 2.137, 14.18], [-11.251, 4.82, 14.404], [-11.348, 2.038, 14.946], [-1.568, 0.553, 15.715], [-1.515, 3.573, 15.785], [-4.649, 0.726, 15.937], [-9.23, 0.597, 15.932], [-4.631, 3.413, 15.957], [-9.243, 3.457, 15.929], [-6.866, 4.798, 15.772], [-6.993, 2.077, 15.781], [-3.137, 4.839, 17.58], [-3.082, 2.058, 17.551], [-10.969, 4.814, 17.352], [-10.888, 2.036, 17.511], [-5.63, 4.824, 18.157], [-5.641, 2.049, 18.128], [-8.343, 4.812, 18.117], [-8.37, 2.037, 18.146], [-1.101, 3.444, 18.405], [-1.11, 0.659, 18.4], [-7.004, 3.434, 19.971], [-6.997, 0.656, 19.971], [-2.472, 4.823, 20.155], [-2.475, 2.05, 20.148], [-11.504, 4.82, 20.135], [-11.506, 2.049, 20.139], [-4.924, 4.819, 20.812], [-4.924, 2.046, 20.8], [-9.057, 4.816, 20.822], [-9.062, 2.044, 20.814], [-3.284, 3.432, 22.358], [-3.284, 0.663, 22.355], [-1.112, 4.819, 22.39], [-1.116, 2.044, 22.382], [-6.987, 4.816, 22.337], [-6.992, 2.05, 22.325], [-10.709, 3.431, 22.358], [-10.706, 0.655, 22.344], [-9.052, 4.818, 23.862], [-9.055, 2.042, 23.85], [-4.931, 4.818, 23.872], [-4.931, 2.042, 23.848], [-11.492, 4.816, 24.622], [-11.51, 2.057, 24.608], [-2.503, 4.811, 24.618], [-2.501, 2.062, 24.628], [-6.982, 3.423, 24.712], [-6.982, 0.665, 24.717], [-1.129, 3.463, 26.379], [-1.135, 0.645, 26.284], [-8.385, 4.817, 26.506], [-8.418, 2.046, 26.484], [-5.626, 4.811, 26.567], [-5.537, 2.035, 26.519]]}}], "notes_on_the_results": {"notes": ["the search could add or remove atoms at the chemical potentials given, as if from a reservoir, and the interface energy includes what that gained; had the two crystals been their only source, with pure elements left over, the same cells would give 1.01 J/m², or less if those elements reacted in turn"]}, "run_times": ["structure search with the learned potential PET-MAD (150 atoms): 965 s on 16 vCPUs (AMD EPYC).", "r²SCAN relaxation in our DFT code (150 atoms): 261 s on 16 vCPUs (AMD EPYC).", "r²SCAN single point in our DFT code (150 atoms): 787 s on 16 vCPUs (AMD EPYC)."]}